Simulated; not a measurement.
{"formula": "LaYO3", "space_group": "Pnma", "property": "core-level shift in X-ray photoemission", "of": {"line": "La 3d", "reference": "fcc lanthanum, in space group 225"}, "method": {"name": "r²SCAN without spin–orbit coupling, with a core electron taken out of one atom in a supercell of 40 atoms, and the valence electrons relaxed (ΔSCF). Our own script subtracts the reference crystal's result", "program": "VASP 6.6.1, with our DFT code and pydefect 0.10.1 for a charged supercell's images", "known_error": "We have set no line of La against a measurement, and it may miss by more than other elements' did. In our tests on 16 lines of oxides with a gap, 11 shifts were 0.4 to 1.5 eV above the measured ones, by 1.1 on average, and the others, which were Ti's and those of the narrow-gap Bi₂O₂Se, were up to 0.8 below them."}, "notes": ["The hole leaves the supercell charged. The screening part includes a correction of +0.57 eV for its periodic images, with the electrons' permittivity of 4.1 to 4.4 that our DFT code gives in r²SCAN.", "Counted from the valence band's top, as the known error's measurements of such crystals are too, a shift tells as much of that top as of the atom's charge. Counted from the Fermi level, as most spectra are, the line would lie higher by up to that top's real distance from the conduction band. The top is r²SCAN's, whose error differs between kinds of state, so a small shift between two crystals with unlike tops may be the functional's.", "A real line of La is often split, since a hole can change the filling of the f shell or couple to it, and this gives only one energy for it. The shell needn't screen the hole here as it does in the reference, which can itself shift the line by 1 eV or more. In our tests, a second code's shift was 0.7 eV lower than VASP's for La in LaN, and 1.2 for Ce in CeO₂.", "A positive shift is a higher binding energy than the reference's. The initial-state part is from the level's depth in the ground state, and the screening part is positive where the hole is screened less well than in the reference. Satellites, vibrations and surfaces are left out.", "The level's depth is from the crystal's own cell, and the screening part from two runs of the supercell with the same settings, with the hole and without. There the hole's atom is a species of its own, and the others may have softer PAW files.", "The reference was calculated at its structure as relaxed in r²SCAN.", "The remaining notes are on the crystal's structure and ground state.", "The gap in r²SCAN is typically 20 to 30% too narrow, by our tests."], "values": {"binding_energy_shift_eV": 0.51, "initial_state_part_eV": -3.43, "screening_part_eV": 3.94, "counted_from": "the valence band's top", "reference_counted_from": "the Fermi level"}, "structure": {"cell": {"a": 6.089, "b": 8.526, "c": 5.885}, "sites": [["La", "4c", 0.0489, 0.25, 0.4844], ["Y", "4a", 0, 0, 0], ["O", "4c", 0.4405, 0.25, 0.6296], ["O", "8d", 0.1938, 0.569, 0.692]], "relaxed_in": "r²SCAN", "starting_structure": "a calculated one from the Materials Project"}, "ground_state": {"method": "r²SCAN", "program": "our DFT code", "energy_above_hull_meV_per_atom": 16, "magnetic_order": "none"}, "notes_on_the_results": {"notes": ["Only the shift is given, since we have no measured line of the reference to set a scale."]}, "run_times": {"this_property": ["Our DFT code, r²SCAN DFPT permittivity and Born charges with their ground state (20 atoms, 36 k-points, 144-point k-mesh for the field's response in a reduced basis): 5.5 min on 4 vCPUs (Intel Xeon 6975P-C).", "pydefect, image-charge correction: 2 s on 4 vCPUs (AMD EPYC).", "Its runs, timed or not, include those on its reference."]}}